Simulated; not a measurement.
{"formula": "MnCoSi2", "space_group": "P4/mmm", "property": "plasma frequency and Fermi velocity", "method": {"name": "r²SCAN", "program": "The DFT code and BoltzTraP2 26.3.1", "known_error": "In our tests on 28 metals, its plasma frequencies missed the measured ones by 13% in the median and were mostly too high, most of all in the magnets Fe and FeSn, at 1.7 and 2.6 times the measured."}, "notes": ["BoltzTraP2 interpolated the bands from 2795 irreducible k-points. The sums over the Fermi surface are at 300 K, without spin–orbit coupling. The plasma frequency is Drude's, unscreened. All electrons are taken to have one mean free path λ, which isn't calculated. Correlations that make electrons heavier are left out.", "These are the figures of the magnetic order that is given, and can change much with that order.", "The remaining notes are on the crystal's structure and ground state.", "r²SCAN puts the magnetic metals Cr, Fe and Co too low in energy beside many of their compounds, so one that has been made can seem unstable, most of all where that element is among its competing phases."], "caution": "The crystal's structure or ground state is in some doubt; see the notes after the results.", "structure": {"cell": {"a": 3.854, "c": 2.788}, "sites": [["Mn", "1a", 0, 0, 0], ["Co", "1c", 0.5, 0.5, 0], ["Si", "2e", 0, 0.5, 0.5]], "relaxed_in": "r²SCAN", "starting_structure": "a calculated one from the Alexandria database"}, "values": {"plasma_frequency_eV": 4.03, "rms_fermi_velocity_1e5_m_per_s": 6.55, "resistivity_times_mean_free_path_1e-16_ohm_m2": 20.5, "lowest_plasma_frequency_eV": 3.82, "highest_plasma_frequency_eV": 4.42, "resistivity_times_mean_free_path_along_best_axis_1e-16_ohm_m2": 16.2, "resistivity_times_mean_free_path_along_worst_axis_1e-16_ohm_m2": 23.7, "spin_polarisation_of_current_percent": 28}, "ground_state": {"method": "r²SCAN", "program": "dft", "energy_above_hull_meV_per_atom": 99, "magnetic_order": "ferromagnetic", "kind_of_order_is_decided_in_this_method": false}, "notes_on_the_results": {"notes": ["The plasma frequency is 3.82 eV in the ab plane and 4.42 along c, with a root mean square of 4.03.", "The resistivity times λ is 23.7 × 10⁻¹⁶ Ω m² in the ab plane and 16.2 along c, with a harmonic mean of 20.5.", "The mean plasma frequency is 3.23 eV for the majority spin and 2.42 eV for the minority spin, which add in squares. In these sums the two spins have 0.09 and 0.06 states per eV and atom, with root-mean-square velocities of 6.70 and 6.31 × 10⁵ m/s. With one relaxation time, the current's spin polarisation is 28%, in favour of the majority spin.", "The remaining notes are on the crystal's structure and ground state.", "Another structure of this formula, one from the Materials Project in space group P2_1, lies 47 meV per atom below the crystal.", "The magnetic order is undecided, since the lowest states are too close to rank with confidence. DFT often gives a metal weak moments that the real one lacks, so this one's may not be real."]}, "run_times": {"this_property": ["r²SCAN single point with band energies (4 atoms, 4,896 k-points, bands at 180 k-points, spin-polarised): 27 s on 4 vCPUs (AMD EPYC).", "r²SCAN single point with band energies, 7 runs (4 atoms, 4,896 k-points, spin-polarised): from 8 s (bands at 1,080 k-points) to 16 s (bands at 1,398 k-points) on 16 vCPUs (AMD EPYC), summing to 82 s.", "BoltzTraP2, band interpolation and Boltzmann transport, 4 runs (4 atoms, 7 bands): from 10 s (180 irreducible k-points) to 67 s (2,795 irreducible k-points) on 4 vCPUs (Intel Xeon), summing to 1.8 min.", "Together these used 31 vCPU-minutes."]}}